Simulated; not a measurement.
{"series": "Cd in place of Al at the dislocations of AlN", "what_changes": "the dislocation", "about": "These values are gathered from the members' own records, and the series may have further members that aren't given here. A pair of members is compared in the methods that have both. The methods disagree on it if two put it in opposite orders, each by more than any stated margin, and it's otherwise too close to tell if one is within that margin. Signs are counted likewise. A percentage is null where the mean size is within the margin. Agreement between methods doesn't show that they're right.", "quantities": [{"quantity": "the binding energy at the best place found, with the Fermi level at mid-gap unless a note says otherwise, in eV (positive for attraction)", "methods_and_checks": ["Plane-wave PAW DFT, on periodic arrays of dislocations 1 to 4 nm apart. r²SCAN relaxed the structures, and the other methods are single points. This kind of calculation missed its small check against measurements. In Si, r²SCAN binds neutral O 44% and neutral B 90% more strongly than measured, and neutral Au 53% more weakly, though measurements average over sites. A weaker check of sites, mostly against images of nitride alloys, passed with 9 of 10: in eight cases in GaN, AlN and diamond (four from one experiment) r²SCAN puts the solute on the observed side of the core, as its size alone would, and in GaN it picks the dislocation that gathers more Al, but not the one that gathers more Mg. Binding energies in other hosts, and the charge levels, are unchecked."], "members": [{"member": "perfect basal screw dislocation (shuffle set)", "note": "Its charge is −1 at the core and −1 in the perfect crystal.", "r²SCAN": 1.39, "HSE06": 1.33, "dielectric-dependent r²SCAN hybrid": 1.42}, {"member": "threading edge (a-type) dislocation (4 ring)", "note": "Its charge is −1 at the core and −1 in the perfect crystal. Its record lists doubts.", "r²SCAN": 2.3, "HSE06": 2.21, "dielectric-dependent r²SCAN hybrid": 2.45}, {"member": "threading screw (c-type) dislocation", "note": "Its charge is −1 at the core and −1 in the perfect crystal.", "r²SCAN": 2.84, "HSE06": 2.78, "dielectric-dependent r²SCAN hybrid": 2.9}, {"member": "threading mixed (a+c) dislocation", "note": "Its charge is −1 at the core and −1 in the perfect crystal. Its record lists doubts.", "r²SCAN": 2.27, "HSE06": 2.21, "dielectric-dependent r²SCAN hybrid": 2.35}], "agreement": {"margin": 0.03, "all methods": {"on_each_member's_sign": {"agree": 4, "disagree": 0}, "on_each_pair's_order": {"agree": 5, "disagree": 0, "too_close_to_tell": 1}}, "HSE06 against r²SCAN": {"on_each_member's_sign": {"agree": 4, "disagree": 0}, "on_each_pair's_order": {"agree": 5, "disagree": 0, "too_close_to_tell": 1}, "mean_difference": -0.0675, "mean_absolute_difference_as_percent_of_the_mean_size": 3.1, "mean_absolute_difference_in_changes_between_members_as_percent_of_their_mean_size": 2.1}, "dielectric-dependent r²SCAN hybrid against r²SCAN": {"on_each_member's_sign": {"agree": 4, "disagree": 0}, "on_each_pair's_order": {"agree": 5, "disagree": 0, "too_close_to_tell": 1}, "mean_difference": 0.08, "mean_absolute_difference_as_percent_of_the_mean_size": 3.6, "mean_absolute_difference_in_changes_between_members_as_percent_of_their_mean_size": 8.7}}}]}